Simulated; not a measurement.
{"formula": "BaTiSi3O9", "space_group": "P-6c2", "property": "relaxed structure and ground state", "method": {"name": "B3LYP", "program": "dft", "in_general": "The crystal is relaxed with density functional theory in a plane-wave PAW code, using B3LYP, a hybrid functional that was fitted to molecules, with a fifth of exact exchange, with spin. DFT starts from a learned potential's guess (PET-MAD or PET-OMat) where that lies near the starting structure, and from the starting structure too where the guess goes far. A few collinear magnetic orders are tried wherever a moment survives, and the relaxation keeps the starting symmetry unless such an order lowers it. All this is at 0 K, for perfectly ordered crystals, without zero-point energy, spin–orbit coupling, a Hubbard U or long-range dispersion forces. Here r²SCAN relaxes each crystal first and searches its magnetic orders. B3LYP then relaxes it again on a coarser k-mesh, and its energy is corrected to the usual mesh by the change that r²SCAN shows between the two. In HSE06, where we tested it, that leaves an error of about 2 meV per atom in an insulator, and up to 20 in a metal. Where both functionals give a crystal no moments and a gap of over 0.15 eV, and r²SCAN shows that the coarser mesh displaces its structure, that is corrected in the same way."}, "values": {"volume_Å3_per_atom": 13.67, "density_g_per_cm3": 3.59, "band_gap_eV": 5.17, "least_direct_gap_eV": 5.18, "magnetic_order": "none"}, "structure": {"cell": {"a": 6.702, "c": 9.836}, "sites": [["Ba", "2a", 0, 0, 0], ["Ti", "2c", "1/3", "2/3", 0], ["Si", "6k", 0.4495, 0.0449, 0.25], ["O", "6k", 0.4144, 0.2717, 0.25], ["O", "12l", 0.0963, 0.4234, 0.1135]], "relaxed_in": "B3LYP", "starting_structure": "a measured one from the Crystallography Open Database", "before_relaxation": {"space_group": "P-6c2", "cell": {"a": 6.641, "c": 9.759}, "sites": [["Ba", "2a", 0, 0, 0], ["Ti", "2c", "1/3", "2/3", 0], ["Si", "6k", 0.4484, 0.0439, 0.25], ["O", "6k", 0.4132, 0.2726, 0.25], ["O", "12l", 0.0969, 0.4213, 0.1128]]}}, "measured": ["Measured at an unlisted temperature: a = 6.641 Å and c = 9.759 Å (Fischer, Zeitschrift für Kristallographie 129, 222, 1969; COD 9008168). The relaxed volume is 2.6% larger. In the measured cell, the relaxed fractional coordinates put every atom within 0.02 Å of its measured place."], "notes_on_the_results": {"notes": ["Relaxed BaTiSi₃O₉: space group P-6c2, 28 atoms in the primitive cell, 13.67 Å³ per atom, 3.59 g/cm³", "Neighbours: Ba has 12 O (6 at 2.81 and 6 at 3.47 Å). Ti has 6 O at 1.96 Å [TiO₆ octahedron]. Si has 4 O (2 at 1.61, 1 at 1.64 and 1 at 1.65 Å) [SiO₄ tetrahedron, angles 106 to 113°]. O1 has 2 Si at 1.64 and 1.65 Å (133° apart) and 2 Ba at 3.47 Å. O2 has 1 Si at 1.61 Å, 1 Ti at 1.96 Å (Si–O–Ti 138°) and 1 Ba at 2.81 Å. The shortest Si–Si distance is 3.02 Å, Ti–Si 3.33 Å, Ba–Si 3.78 Å and Ba–Ti 3.87 Å.", "Formation energy: −3.208 eV per atom, from bcc Ba (space group Im-3m), hcp Ti (space group P6_3/mmc), Si (space group Fd-3m) and O₂ molecules.", "Magnetism: no moments.", "r²SCAN had relaxed the crystal to 13.41 Å³ per atom.", "Band gap (B3LYP): 5.17 eV, indirect, from M to Γ. The least direct gap is 5.18 eV, at M. On this structure r²SCAN's gap is 3.60 eV, and its least direct gap is 3.61 eV."]}, "run_times": {"this_calculation": ["r²SCAN single point, 4 runs (28 atoms): from 9 s (18 k-points) to 35 s (144 k-points) on 4 vCPUs (AMD EPYC), summing to 97 s.", "r²SCAN relaxation (28 atoms, 48 k-points, 6 steps): 13 s on 16 vCPUs (AMD EPYC).", "B3LYP relaxation (28 atoms, 18 k-points, 6 steps): 72 s on 16 vCPUs (AMD EPYC).", "r²SCAN single point with band energies (28 atoms, 48 k-points, bands at 33 k-points): 17 s on 16 vCPUs (Intel Xeon).", "r²SCAN single point with band energies (28 atoms, 48 k-points, bands at 11 k-points): 14 s on 4 vCPUs (AMD EPYC).", "B3LYP single point with band energies (28 atoms, 18 k-points, bands at 1 k-point): 24 s on 16 vCPUs (AMD EPYC).", "Together these used 41 vCPU-minutes."]}}